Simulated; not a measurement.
{"material": "amorphous In₇₀Zn₂₀Sn₁₀ oxide", "nominal_atomic_percent": {"In": 28.57, "O": 59.18, "Sn": 4.08, "Zn": 8.16}, "how_its_cells_were_made": "The learned potential PET-MAD-S 1.6 cooled 6 melts of about 98 atoms (starting temperature 3100 to 3800 K) at 74 to 250 K/ps, with its pressure corrected to DFT's, to 45% of their starting temperature, and then to 300 K in a few ps. VASP, in r²SCAN+rVV10 without spin, then relaxed each glass's atoms and volume at 0 K. Springs kept the hot anions from pairing. So fast a quench leaves more disorder than a real glass has, and the composition may really crystallise or unmix.", "cell": "Number 2 of 6. One cell's values scatter about the glass's.", "atoms_in_the_cell": {"In": 28, "O": 58, "Sn": 4, "Zn": 8}, "structure": {"method": "A learned potential's quench, last relaxed in r²SCAN+rVV10 by our DFT code.", "cubic_cell_side_angstrom": 10.859, "positions_angstrom": {"In": [[4.58, 6.78, 8.45], [2.28, 3.82, 3.18], [4.82, 4.85, 0.23], [0.06, 10.71, 3.4], [8.48, 2.0, 4.22], [7.75, 0.34, 1.09], [10.71, 9.73, 10.63], [3.03, 6.23, 5.37], [5.27, 8.95, 1.02], [3.35, 9.03, 4.12], [1.1, 8.68, 7.2], [7.38, 4.8, 8.06], [10.11, 5.91, 0.3], [6.24, 1.4, 6.96], [2.66, 0.49, 1.76], [8.85, 1.43, 9.09], [8.35, 7.96, 3.18], [6.8, 9.72, 9.12], [4.62, 1.39, 9.88], [9.43, 7.35, 8.24], [8.12, 5.0, 2.86], [1.42, 1.25, 8.91], [5.6, 2.78, 2.44], [6.21, 10.37, 3.92], [0.62, 7.19, 3.48], [3.22, 1.29, 5.02], [10.39, 5.3, 5.75], [1.52, 5.28, 8.58]], "O": [[7.8, 0.09, 7.82], [6.09, 8.2, 7.52], [1.38, 2.49, 1.56], [9.74, 4.22, 1.73], [9.88, 8.99, 7.08], [10.45, 1.69, 7.87], [10.47, 7.75, 10.01], [10.19, 8.82, 3.48], [2.11, 10.72, 3.83], [2.08, 1.32, 6.85], [8.37, 6.66, 1.4], [3.75, 2.05, 3.04], [0.49, 4.44, 10.19], [10.06, 0.64, 5.17], [3.17, 8.74, 0.47], [2.77, 7.33, 3.06], [4.1, 4.8, 4.15], [4.83, 2.79, 0.43], [8.61, 5.81, 9.49], [5.04, 0.18, 8.21], [4.82, 6.82, 1.33], [1.31, 5.38, 4.43], [4.61, 2.6, 6.19], [8.37, 2.19, 0.14], [4.65, 7.64, 5.23], [9.62, 3.38, 5.38], [2.87, 2.88, 9.18], [1.12, 9.97, 8.88], [1.03, 3.96, 6.94], [8.43, 6.22, 6.7], [1.48, 2.45, 4.49], [2.89, 0.46, 10.5], [0.77, 6.75, 1.43], [6.84, 1.19, 2.75], [2.96, 4.79, 1.41], [4.55, 10.49, 5.34], [0.85, 10.26, 1.49], [9.54, 1.22, 2.48], [3.27, 5.44, 7.31], [9.57, 6.21, 3.98], [3.1, 6.1, 9.97], [5.91, 5.46, 6.63], [6.25, 4.64, 1.81], [3.26, 8.46, 8.0], [10.77, 1.19, 10.39], [6.85, 6.51, 3.89], [5.94, 10.82, 10.82], [1.8, 8.11, 5.35], [7.5, 8.9, 5.02], [5.91, 5.47, 9.46], [7.14, 9.37, 2.19], [7.03, 3.55, 4.09], [7.31, 2.77, 8.15], [6.1, 8.1, 10.16], [0.39, 6.59, 7.39], [8.66, 10.2, 10.33], [4.46, 10.06, 2.61], [7.26, 0.73, 5.32]], "Sn": [[6.66, 7.19, 5.81], [0.28, 2.22, 6.1], [10.24, 2.45, 1.0], [2.73, 6.88, 1.05]], "Zn": [[2.12, 3.57, 0.07], [3.07, 3.34, 7.23], [8.73, 10.23, 6.16], [4.57, 9.44, 6.95], [7.21, 6.63, 10.7], [5.55, 4.1, 5.3], [5.16, 6.02, 3.04], [2.86, 9.47, 9.64]]}}, "density": {"method": "The volume that VASP's r²SCAN+rVV10 gave after the learned potential's quench.", "known_error": "It was 4% from the measured density (root mean square) in 45 oxide glasses and dense films.", "g_per_cm3": 6.67}, "thermal_conductivity": {"method": "Calculated by the harmonic theory of Allen and Feldman, in r²SCAN+rVV10 without spin, by our plane-wave PAW DFT code. That relaxed the cell's atoms again at its volume, to 0.003 eV/Å, and found its force constants by perturbation theory, at 500 eV and Γ. They were interpolated to 4×4×4 wavevectors, with the long-ranged forces of the Born charges. A mode's diffusivity sums its couplings to the others by the heat flux, and we gave that sum's delta function a Gaussian's standard deviation of 1 meV, which is four spacings of the lower half of the modes. The modes have Bose–Einstein statistics, and the structure is frozen at every temperature. Anharmonicity, the long free paths of sound waves, any electrons' heat and a film's interfaces are left out.", "known_error": "It usually reads low, and it failed its check on films. For about 55 bulk oxide glasses at room temperature, it gave a median 0.8 of the measured value, and 0.65 to 1.1 for eight in ten. About a quarter of those were measured as diffusivities, which we multiplied by our own heat capacities. For 19 oxide and nitride films the median was 0.8 too, but that range was 0.5 to 1.6, and it predicted the changes between one laboratory's films no better than assuming none. In–Zn and In–Ga–Zn oxides read 0.45 to 0.75, and no oxide of Hf or Zr could be checked. Other temperatures are nearly unchecked, and the cold values can be much lower still, as Si₃N₄'s was at 100 K.", "cautions": ["Some of these results are doubtful; see the notes after them."], "at_300_k_w_per_m_k": 0.823, "along_x_y_and_z_at_300_k_w_per_m_k": [0.797, 0.774, 0.897], "by_temperature_w_per_m_k": {"100 K": 0.465, "150 K": 0.61, "200 K": 0.71, "250 K": 0.777, "300 K": 0.823, "400 K": 0.877, "500 K": 0.906, "600 K": 0.923}, "notes_on_the_results": {"cautions": ["In this cell, the Bragg reflections are near or over our limit for a glass, so there may be some crystalline order."]}}, "dielectric_response": {"method": "Perturbation theory in r²SCAN+rVV10 by our DFT code, on a shifted 2×2×2 mesh, with the ions' part from the harmonic modes at Γ. One soft mode can dominate that part in a cell.", "known_error": "These weren't themselves checked against measurements. In 356 oxide cells both constants were a median 2% above those of a method in VASP, whose static constant erred by about 25% against measured oxides. That one was 1.6 to 1.8 times too high for five of nine films with much La or Zr, and only 0.4 to 0.6 of the four highest measured constants, those of Nb₂O₅, SrTa₂O₆, LaLuO₃ and a bismuth borate.", "electronic_dielectric_constant": 4.46, "static_dielectric_constant": 14.3, "mean_born_charges_e": {"In": 3.25, "O": -2.14, "Sn": 3.98, "Zn": 2.17}}, "notes_on_the_results": {"remarks": ["3 of the 6 melts showed Bragg peaks at first, and ended amorphous only when cooled again, faster."]}, "run_times": ["r²SCAN+rVV10 relaxation, perturbation theory with a field and Allen–Feldman sums in our DFT code (98 atoms): 631 s on 16 vCPUs (AMD EPYC)."]}